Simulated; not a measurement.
{"formula": "AgIn12Bi6", "space_group": "R-3", "property": "relaxed structure and formation energy", "method": {"name": "r²SCAN+rVV10", "program": "dft"}, "notes": ["The values with spin–orbit coupling rest on a further run, with no atom moved. All the others leave it out.", "The hull is built from a list of measured and predicted phases of these elements, in the same method. Most of those were relaxed by a learned potential and then loosely by DFT, which in a few left the potential's cell as it was.", "In our tests the cohesive energies of 22 transition metals missed by 0.4 eV per atom on average, and a compound carries its elements' errors in proportion.", "Without spin–orbit coupling, which lowers free atoms of Tl, Pb, Bi and Po, the cohesive energy is too high.", "The states at the Fermi level are averaged over about 0.1 eV.", "A label such as In1 counts that element's sites, in the structure's order.", "The formation energy is relative to fcc Ag, fcc In and rhombohedral Bi.", "Our list of phases has no other structure of this formula, so none was compared."], "caution": "Some of these results are doubtful; see the notes after them.", "structure": {"cell": {"a": 11.411, "c": 14.656}, "sites": [["Ag", "3a", 0, 0, 0], ["In", "18f", 0.0789, 0.2256, 0.7396], ["In", "18f", 0.1232, 0.9206, 0.4128], ["Bi", "18f", 0.0967, 0.4986, 0.7794]], "relaxed_in": "r²SCAN+rVV10", "before_relaxation": {"source": "a calculated one from the Alexandria database", "space_group": "R-3", "cell": {"a": 11.756, "c": 14.095}, "sites": [["Ag", "3a", 0, 0, 0], ["In", "18f", 0.051, 0.1849, 0.7987], ["In", "18f", 0.0745, 0.8704, 0.4067], ["Bi", "18f", 0.0494, 0.4564, 0.7277]]}}, "values": {"formation_energy_eV_per_atom": 0.056, "energy_above_hull_meV_per_atom": 89, "cohesive_energy_eV_per_atom": 2.59, "band_gap_eV": 0.0, "states_at_fermi_level_per_eV_per_atom": 0.44, "unenhanced_sommerfeld_coefficient_mJ_per_K2_per_mol_of_atoms": 1.03, "density_g_per_cm3": 8.26, "volume_Å3_per_atom": 29.0, "magnetic_order": "none", "formation_energy_with_spin_orbit_eV_per_atom": 0.051, "band_gap_with_spin_orbit_eV": 0.0, "states_at_fermi_level_with_spin_orbit_per_eV_per_atom": 0.42, "dimensions_of_bonding": 3, "is_polar": false, "nearest_neighbours_Å": {"Ag–Bi": 2.92, "In–In": 3.04}, "neighbours": {"Ag": "6 Bi at 2.92 Å [octahedron]", "In1": "4 In at 3.04 to 3.56 Å and 4 Bi at 3.08 to 3.52 Å", "In2": "8 In at 3.04 to 3.51 Å and 2 Bi at 3.16 and 3.24 Å", "Bi": "1 Ag at 2.92 Å and 6 In at 3.08 to 3.52 Å"}, "lowest_mixture_of_other_formulas": [{"formula": "InBi", "space_group": "F-43m", "share_of_atoms": 0.632, "formation_energy_eV_per_atom": -0.04, "structure_is_from": "the Materials Project"}, {"formula": "In", "share_of_atoms": 0.21}, {"formula": "AgIn2", "space_group": "Fm-3m", "share_of_atoms": 0.158, "formation_energy_eV_per_atom": -0.053, "structure_is_by_analogy": true}], "energy_above_that_mixture_meV_per_atom": 89}, "notes_on_the_results": {"notes": ["DFT reaches this structure both by itself and after a learned potential has taken the relaxation's first steps. No distortion of lower symmetry was looked for, except any that an order of spins or orbitals brings, so the crystal may be unstable against one.", "The crystal's relaxation moved far from the starting structure.", "The InBi in the mixture lies 13 meV per atom below a measured form, which is in space group P4/nmm (COD 9008957).", "The AgIn₂ in the mixture lies 4 meV per atom below a measured form, which is in space group I4/mcm (COD 1509415).", "No lower state came from starting with parallel or opposed spins."], "on_the_method": {"known_error": "On compounds with a large volume per atom in our tests, it missed measured formation enthalpies by 0.06 eV per atom and volumes by 1.7% on average. Its competing phases and elements may have used any of our builds. Put on one zero, their energies agreed within 0.13 meV per atom in nine of ten, but about one magnetic run in fifty ended in another state."}}, "run_times": {"relaxation_and_ground_state": ["The learned potential PET-MAD, first guess at the structure, which DFT may not use (19 atoms): 12 s on 4 vCPUs (AMD EPYC).", "r²SCAN+rVV10 single point, 11 runs: from 6 s (19 atoms, 54 k-points, light settings) to 39 s (19 atoms, 54 k-points, spin-polarised, light settings) on 16 vCPUs (Intel Xeon), summing to 3.8 min.", "r²SCAN+rVV10 relaxation, 3 runs (19 atoms): from 14 s (32 k-points, 2 steps) to 40 s (32 k-points, 11 steps) on 16 vCPUs (Intel Xeon), summing to 81 s.", "r²SCAN+rVV10 single point with band energies (19 atoms, 100 k-points, bands at 78 k-points): 35 s on 16 vCPUs (Intel Xeon).", "r²SCAN+rVV10 single point with density of states (19 atoms, 32 k-points, 256-point k-mesh for the density of states): 15 s on 16 vCPUs (Intel Xeon).", "r²SCAN+rVV10+SOC single point with density of states (19 atoms, 32 k-points, 256-point k-mesh for the density of states): 40 s on 16 vCPUs (Intel Xeon).", "Together these used 1.8 vCPU-hours."]}}